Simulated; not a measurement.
{"formula": "CuGaOS", "space_group": "P2_1/c", "property": "large polarons", "method": {"name": "r²SCAN, by Fröhlich's model and Feynman's solution of it, from the band masses, the Born charges and the vibrations at Γ", "program": "dft", "known_error": "In our tests on six simple semiconductors and halides, the electrons' coupling lay within 20% of the value that follows from measurements in five (listed by Devreese, arXiv:cond-mat/0004497) and was half of it in CuCl (whose measured phonon we took from memory), and holes, edges of d or f bands and compounds of Pb, Bi or Po weren't tested."}, "notes": ["Masses are in electron masses, at the polar phonons' energy from each band edge, and α is the Fröhlich coupling. The model leaves out short-range forces, which can trap a carrier whatever its α.", "The remaining notes are on the crystal's structure and ground state.", "r²SCAN puts Cu's and Ag's filled d levels too high, so such a compound's gap is typically 0.6 to 1.1 eV too narrow, and can close."], "caution": "Some of these results are doubtful; see the notes after them.", "values": {"electron_frohlich_coupling": null, "electron_polaron_binding_meV": null, "electron_polaron_mass_m_e": null, "hole_frohlich_coupling": null, "hole_polaron_binding_meV": null, "hole_polaron_mass_m_e": null, "mean_longitudinal_polar_phonon_meV": null}, "structure": {"cell": {"a": 8.685, "b": 5.255, "c": 5.884, "beta": 86.36}, "sites": [["Cu", "4e", 0.0231, 0.2452, 0.4938], ["Ga", "4e", 0.3911, 0.0846, 0.6725], ["O", "4e", 0.468, 0.1907, 0.3785], ["S", "4e", 0.1461, 0.5139, 0.2384]], "relaxed_in": "r²SCAN", "starting_structure": "a calculated one from the Open Quantum Materials Database"}, "ground_state": {"method": "r²SCAN", "program": "dft", "energy_above_hull_meV_per_atom": 90, "magnetic_order": "none"}, "notes_on_the_results": {"notes": ["A vibration at Γ is imaginary, at 25i cm⁻¹, so the crystal would distort. That vibration's kinetic energy is 70% Cu and 29% S.", "ε∞ is 6.23. What follows is for the undistorted crystal, and leaves out any vibration that stays imaginary with the long wave's own field. By the others, 1/ε∞ − 1/ε₀, as a mean over directions, is 0.0590. The longitudinal polar modes that screen most lie between 5 and 86 meV. One mean stands for them only roughly. Of all this, only ε∞ counts as a value.", "Electrons, at Γ: the conductivity mass is 0.17, and α uses ⟨√m⟩² = 0.17. Summed over the polar modes, α is 0.56, and with a mean phonon of 34 meV the length √(ħ/2mω) is 25.4 Å. The polaron is bound by 18.9 meV, and its mass is 0.19. None of these numbers for the electrons counts as a value, since the crystal would distort.", "Holes, at Γ: the conductivity mass is 0.99, and α uses ⟨√m⟩² = 2.1. Summed over the polar modes, α is 1.81, and with a mean phonon of 38 meV the length √(ħ/2mω) is 7.0 Å. The polaron is bound by 69.6 meV, and its mass is 2.9. With the band's anisotropy, the coupling is taken to add to the polaron's mass as α = 4.40 would in a round band. By direction and band, the masses run from about 0.26 to 27 or more, so one mass stands for them only roughly. None of these numbers for the holes counts as a value, since the crystal would distort.", "With so narrow a calculated gap, ε∞ and a light band's mass can be far off, and the polarons' values with them."]}, "run_times": {"this_property": ["r²SCAN DFPT Γ-point phonons, permittivity and Born charges with their ground state (16 atoms, 150 k-points, further k-points of its own for the field's response): 2.3 min on 16 vCPUs (AMD EPYC).", "r²SCAN single point with band energies (16 atoms, 90 k-points, bands at 105 k-points): 17 s on 16 vCPUs (AMD EPYC).", "Together these used 41 vCPU-minutes."]}}